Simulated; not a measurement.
{"formula": "ScTaN2", "space_group": "R3m", "property": "electric field gradients and quadrupole couplings", "method": {"name": "r²SCAN", "program": "dft", "known_error": "In our tests on 74 crystals, 83 quadrupole couplings of various elements lay typically 10% from the measured ones, and within 25% four times in five, though small ones can be far off."}, "notes": ["The gradients are for atoms at rest. Vzz is the tensor's principal value of largest size. A coupling is the size of eQVzz/h, for the isotope's tabulated quadrupole moment Q (Stone, IAEA, INDC(NDS)-0833, 2021). A site's number counts its element's sites in the structure's order.", "Spin–orbit coupling is left out, which can move the gradients at and beside Ta. In our tests it moved some heavy elements' by next to nothing, and Bi's in Bi₂Se₃ by over half."], "caution": "Some of these results are doubtful; see the notes after them.", "structure": {"cell": {"a": 3.047, "c": 16.259}, "sites": [["Sc", "3a", 0, 0, 0], ["Ta", "3a", 0, 0, 0.1746], ["N", "3a", 0, 0, 0.4238], ["N", "3a", 0, 0, 0.5895]], "relaxed_in": "r²SCAN", "starting_structure": "a calculated one from the Alexandria database"}, "values": {"sites": {"Sc": {"Vzz_1e21_V_per_m2": -1.45, "asymmetry": 0.0, "Vzz_axis": "along c", "isotope": "45Sc", "quadrupole_coupling_size_MHz": 7.73, "highest_NQR_line_MHz": 1.66}, "Ta": {"Vzz_1e21_V_per_m2": -1.41, "asymmetry": 0.0, "isotope": "181Ta", "quadrupole_coupling_size_MHz": 108, "highest_NQR_line_MHz": 23.1}, "N1": {"Vzz_1e21_V_per_m2": -0.45, "asymmetry": 0.0, "isotope": "14N", "quadrupole_coupling_size_MHz": 0.223, "highest_NQR_line_MHz": 0.167}, "N2": {"Vzz_1e21_V_per_m2": -0.49, "asymmetry": 0.0, "isotope": "14N", "quadrupole_coupling_size_MHz": 0.24, "highest_NQR_line_MHz": 0.18}}}, "ground_state": {"method": "r²SCAN", "program": "dft", "energy_above_hull_meV_per_atom": 103, "magnetic_order": "none"}, "notes_on_the_results": {"notes": ["At Ta, N1 and N2, a coarser mesh of k-points may change the gradient by up to a quarter, or by 0.04 × 10²¹ V/m² where it is small.", "The remaining notes are on the crystal's structure and ground state.", "The crystal lies 103 meV per atom above another structure of this formula, one from the Materials Project in space group P6_3/mmc.", "The ground state's bands, in r²SCAN, touch or overlap only slightly, and that functional can close a real gap."]}, "run_times": {"this_property": ["r²SCAN single point with electric field gradients, 2 runs (4 atoms): 11 s (10,584 k-points) and 21 s (25,600 k-points) on 16 vCPUs (AMD EPYC)."]}}